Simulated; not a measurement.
{"series": "Knocking N, kicked with any ligands of its own, off bare Cu(110), along the normal, after a modification (added N)", "what_changes": "the coverage, and with it the site", "about": "These values are gathered from the members' own records, and the series may have further members that aren't given here. A pair of members is compared in the methods that have both. The methods disagree on it if two put it in opposite orders, each by more than any stated margin, and it's otherwise too close to tell if one is within that margin. Signs are counted likewise. A percentage is null where the mean size is within the margin. Agreement between methods doesn't show that they're right.", "quantities": [{"quantity": "the least kick that takes it off, in eV", "methods_and_checks": ["Molecular dynamics in r²SCAN in VASP, on few k-points, with each threshold found to within 3%. Where surfaces are compared, each has one site, chosen for its few bonds to the host, and beside a foreign atom if any is. It needn't be the easiest site. A group's atoms all get the same velocity, and the threshold for a recoil of just one of them could be quite different. A sample was searched again in other functionals. Three thresholds in r²SCAN were checked against electron-beam damage. A threshold's largest part is the energy to free an atom, which was checked by 24 elements' cohesive energies, without zero-point or spin–orbit terms. In r²SCAN those are a mean of 0.36 eV (6%) off, and the differences between elements 0.51 eV (25%), of which 94% have the right sign. The three thresholds meet the marks that were set beforehand, but those differences miss theirs, of 20%, so a comparison between elemental solids is rough."], "members": [{"member": "1 in the cell, or 1.4 per nm²: N from atom 64, with 5 bonds to Cu", "r²SCAN": 4.66}, {"member": "2 in the cell, or 2.8 per nm²: N from atom 64, with 4 bonds to Cu", "r²SCAN": 5.11}, {"member": "4 in the cell, or 5.6 per nm²: N from atom 66, with 4 bonds to Cu", "r²SCAN": 5.6}, {"member": "6 in the cell, or 8.4 per nm²: N from atom 67, with 4 bonds to Cu", "r²SCAN": 5.98}, {"member": "8 in the cell, or 11.2 per nm²: N from atom 46, with 4 bonds to Cu", "r²SCAN": 6.01}, {"member": "12 in the cell, or 16.7 per nm²: N from atom 72, with 4 bonds to Cu", "r²SCAN": 5.99}]}, {"quantity": "the frozen removal energy, in eV", "methods_and_checks": ["In VASP, on few k-points. The energy to take the kicked atoms far away with every atom frozen, theirs and the slab's, as single points on the r²SCAN structure. The slab and the free atoms are each neutral, and each the lowest that a few starting spins led to. The other methods start from r²SCAN's electronic states, and only rVV10 has long-range dispersion. Nothing relaxes, so it's more than a desorption energy. It can't be measured."], "members": [{"member": "1 in the cell, or 1.4 per nm²: N from atom 64, with 5 bonds to Cu", "r²SCAN": 4.53, "r²SCAN+rVV10": 4.67, "PBEsol": 5.31, "RPBE": 4.1}, {"member": "2 in the cell, or 2.8 per nm²: N from atom 64, with 4 bonds to Cu", "r²SCAN": 4.71, "r²SCAN+rVV10": 4.84, "PBEsol": 5.5, "RPBE": 4.2}, {"member": "4 in the cell, or 5.6 per nm²: N from atom 66, with 4 bonds to Cu", "r²SCAN": 5.21, "r²SCAN+rVV10": 5.32, "PBEsol": 6.03, "RPBE": 4.73}, {"member": "6 in the cell, or 8.4 per nm²: N from atom 67, with 4 bonds to Cu", "r²SCAN": 5.47, "r²SCAN+rVV10": 5.58, "PBEsol": 6.25, "RPBE": 4.9}, {"member": "8 in the cell, or 11.2 per nm²: N from atom 46, with 4 bonds to Cu", "r²SCAN": 5.52, "r²SCAN+rVV10": 5.64, "PBEsol": 6.31, "RPBE": 4.95}, {"member": "12 in the cell, or 16.7 per nm²: N from atom 72, with 4 bonds to Cu", "r²SCAN": 5.63, "r²SCAN+rVV10": 5.73, "PBEsol": 6.45, "RPBE": 5.09}], "agreement": {"margin": 0.1, "all methods": {"on_each_member's_sign": {"agree": 6, "disagree": 0}, "on_each_pair's_order": {"agree": 12, "disagree": 0, "too_close_to_tell": 3}}, "r²SCAN+rVV10 against r²SCAN": {"on_each_member's_sign": {"agree": 6, "disagree": 0}, "on_each_pair's_order": {"agree": 13, "disagree": 0, "too_close_to_tell": 2}, "mean_difference": 0.118, "mean_absolute_difference_as_percent_of_the_mean_size": 2.3, "mean_absolute_difference_in_changes_between_members_as_percent_of_their_mean_size": 3.3}, "PBEsol against r²SCAN": {"on_each_member's_sign": {"agree": 6, "disagree": 0}, "on_each_pair's_order": {"agree": 14, "disagree": 0, "too_close_to_tell": 1}, "mean_difference": 0.797, "mean_absolute_difference_as_percent_of_the_mean_size": 15.4, "mean_absolute_difference_in_changes_between_members_as_percent_of_their_mean_size": 3.9}, "RPBE against r²SCAN": {"on_each_member's_sign": {"agree": 6, "disagree": 0}, "on_each_pair's_order": {"agree": 13, "disagree": 0, "too_close_to_tell": 2}, "mean_difference": -0.517, "mean_absolute_difference_as_percent_of_the_mean_size": 10.0, "mean_absolute_difference_in_changes_between_members_as_percent_of_their_mean_size": 12.2}}}]}